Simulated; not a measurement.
{"formula": "FeRh4Si2", "space_group": "R-3m", "property": "magnetic ground state among collinear orders", "method": {"name": "r²SCAN", "program": "dft", "known_error": "On metals of V to Ni other than oxides and halides in our tests, it told rightly whether a magnet has a net moment or is an antiferromagnet in 82 of 96, made strong magnets' net moments 14% too large on average, and gave moments to 13 of 22 that have no magnetic order. Its competing phases and elements may have used any of our builds. Put on one zero, their energies agreed within 0.13 meV per atom in nine of ten, but about one magnetic run in fifty ended in another state."}, "notes": ["The moments are spins alone, and a site's is that within a sphere whose radius is about 0.4 of its atom's shortest bond.", "A label such as Rh1 counts that element's sites, in the structure's order.", "The polarisation is averaged over about 0.1 eV.", "Moments that are too large can reverse the polarisation's sign, as they do in iron.", "In our tests r²SCAN made most magnetic metals' net moments too large, a few by over half. A weak moment can be several times too large, and even a large one may not be real."], "caution": "Some of these results are doubtful; see the notes after them.", "structure": {"cell": {"a": 4.066, "c": 19.99}, "sites": [["Fe", "3a", 0, 0, 0], ["Rh", "6c", 0, 0, 0.1255], ["Rh", "6c", 0, 0, 0.3753], ["Si", "6c", 0, 0, 0.2455]], "relaxed_in": "r²SCAN", "starting_structure": "a calculated one from the Alexandria database"}, "values": {"magnetic_order": "ferromagnetic", "kind_of_order_is_decided_in_this_method": false, "net_moment_μB_per_formula_unit": 4.25, "magnetisation_T": 0.52, "site_moments_μB": {"Fe": 3.29, "Rh1": 0.16, "Rh2": 0.38}, "spin_polarisation_at_fermi_level_percent": 2, "list_of_orders": [{"order": "parallel spins", "energy_meV_per_magnetic_atom": 0}, {"order": "spins opposed in none of the Fe–Fe pairs at 4.07 Å, none at 7.04 Å and half at 7.06 Å", "energy_meV_per_magnetic_atom": 1.0}, {"order": "spins opposed in none of the Fe–Fe pairs at 4.07 Å, none at 7.04 Å and all at 7.06 Å", "energy_meV_per_magnetic_atom": 39}, {"order": "spins opposed in 2/3 of the Fe–Fe pairs at 4.07 Å, 1/3 at 7.04 Å and 1/3 at 7.06 Å", "energy_meV_per_magnetic_atom": 116}]}, "ground_state": {"method": "r²SCAN", "program": "dft", "energy_above_hull_meV_per_atom": 0}, "notes_on_the_results": {"notes": ["By their coarse meshes of k-points, the list's energies can be several meV off.", "The magnetic order is undecided, since the lowest states are too close to rank with confidence. One of them has opposed spins and no net moment, and the values are for another.", "This is the lowest state found from nine collinear starts. The list's distances and energies, per Fe, are from rougher runs with fewer k-points, on the structure relaxed from parallel spins. With the two compared states relaxed and with the full k-points, the best other state lies 1.9 meV per Fe higher. The best other state turns over less often than the simplest orders do, as with two layers up and two down, or unevenly, as with one spin in four. Against parallel spins, the lowest of the simplest lies at +35 meV per Fe with the full k-points. The list leaves out further states, from +117 up."]}}